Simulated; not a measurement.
{"conductor": "WSi2 (C11b)", "space_group": "I4/mmm (139)", "shape": "a free-standing wire along [100]", "atoms_in_the_bare_cut's_repeat": "W10Si20", "nominal_diameter_nm_at_r²SCAN's_lattice": 1.26, "series": ["The wires of WSi2 (C11b) along [100]", "Conductors' bare wires of about 1.25 nm in diameter"], "about": "The ballistic conductance counts the channels that are open along the current, with the atoms at rest. It's the most that this perfect periodic structure could pass, with ideal contacts, and isn't a resistivity: a real line conducts far less once it's longer than a mean free path, and roughness can scatter its surface's states most.", "method": "Plane-wave PAW DFT in VASP, in r²SCAN, PBEsol, RPBE and PBEsol+SOC, at 450 eV, with the datasets Si and W_sv, about 11 Å of vacuum and no dipole correction. The structure is r²SCAN's, and in PBEsol and RPBE it's scaled evenly to that method's own bulk volume, without being relaxed again. PBEsol+SOC adds spin–orbit coupling to PBEsol's converged potential, without further self-consistency. The self-consistent run, which gives the work function, has a Gaussian smearing of 0.06 eV, and k-points that span 60 Å or more. In its fixed potential we took the bands and their slopes at 75 k-points in r²SCAN, on a mesh that is 3 times as fine near the Fermi level. Our own script then continued each level linearly across its cell of that mesh, found the chemical potential at 300 K, and averaged the number of open channels over the electrons' energies. The bulk's values are calculated likewise, along the same direction. The nominal diameter and cross-section are those of a cylinder that holds the conductor's atoms at the bulk's mean volume for an atom. The excess energy is at 0 K, over as much of the bulk crystal as its atoms make. 1 fΩ m² is 10⁻¹⁵ Ω m², and one quantum is 77.5 µS.", "structure_found_by": "Of the round cuts of about this diameter through the crystal, we took the one that breaks the fewest bonds for its girth and keeps near the formula, by a count of bonds and not by DFT. It keeps r²SCAN's bulk lattice along its axis, in the shortest repeat. PBEsol relaxed all its atoms, both as cut and from a shaken start with no symmetry. The shaken one ended no lower, to within 9 meV, so r²SCAN then relaxed the other. Longer repeats and other packings weren't searched, so it needn't be the lowest form, and a real wire might reconstruct or break up. r²SCAN's relaxation has 0.1 eV of smearing, and k-points that span 40 Å or more. With those it also tried a start with parallel moments and one with mixed signs. No moment of 0.1 μB stayed that lowers the cell by 3 meV, so the final runs start with no spin. r²SCAN was also searched again with its final run's settings, from parallel and mixed moments, and the lowest settled state is taken if it's over 3 meV lower, in that method alone and with no further relaxation.", "tests": "Our sums gave free electrons' exact conductance within 1% in one, two and three dimensions, but they can miscount at a node or a small gap, usually upwards, unless the mesh there is very fine. Several metals' bulk conductances are within about 1% of those that a second code, our DFT code, gave by another method, and CoSi's and CuAl2's within 3%. A finer mesh moved most tested bulks' by at most about 1%. In six wires, of Cu, Ru, Mo, NiAl, CoSi and NbAs, a cutoff of 600 eV, 5 Å more vacuum or denser k-points in the self-consistent run moved r²SCAN's conductance by at most 1.3%, its excess energy by 0.2% and its work function by 0.09 eV (2%). Two other settings matter more. ", "lab_check": "The conductance hasn't been checked against measurements. The work functions missed our check, on 24 clean faces of ten elements, in films of 1.5 nm or more, against Derry, Kern and Worth's recommended values (as arXiv:1902.07811 quotes them). On average r²SCAN's were 0.28 eV (5.9%) off, PBEsol's 0.20 eV (4.2%) and RPBE's 0.41 eV (8.7%), mostly too low, where our mark was 5%. Their changes between faces were 38 to 43% off, against a mark of 35%, though about 89% had the right sign.", "doubts": ["Some of these results are doubtful; see the notes after them."], "results": {"r²SCAN": {"ballistic_conductance_along": {"[100]": {"in_quanta_of_2e2_over_h": 5.5, "per_area_of_the_cross_section_per_fOhm_m2": 0.34, "the_bulk's_per_fOhm_m2": 0.129, "over_the_bulk's": 2.64, "quanta_with_the_chemical_potential_shifted_by_eV": {"-0.2": 7.19, "-0.1": 6.85, "+0.1": 6.72, "+0.2": 7.37}}}, "density_of_states_at_the_chemical_potential_per_eV_and_atom_of_the_conductor": 0.462, "the_bulk's_density_of_states": 0.0638, "work_function_eV": 4.67, "excess_energy_eV_per_atom": 0.69, "excess_energy_per_nominal_surface_J_m2": 2.6, "another_state_of_the_spins": {"from": "larger starting moments", "the_cell's_energy_over_the_state_above_eV": 0.0, "moments_muB": {"least": -0.01, "most": 0.14, "sum": 0.19}}}, "PBEsol": {"lengths_scaled_by": 0.9988, "ballistic_conductance_along": {"[100]": {"in_quanta_of_2e2_over_h": 5.52, "per_area_of_the_cross_section_per_fOhm_m2": 0.342, "the_bulk's_per_fOhm_m2": 0.136, "over_the_bulk's": 2.52, "quanta_with_the_chemical_potential_shifted_by_eV": {"-0.2": 7.65, "-0.1": 6.87, "+0.1": 7.23, "+0.2": 7.71}, "conductivity_over_the_bulk's_if_all_states_had_one_lifetime": 0.961}}, "density_of_states_at_the_chemical_potential_per_eV_and_atom_of_the_conductor": 0.488, "the_bulk's_density_of_states": 0.073, "work_function_eV": 4.66, "excess_energy_eV_per_atom": 0.728, "excess_energy_per_nominal_surface_J_m2": 2.75}, "RPBE": {"lengths_scaled_by": 1.0097, "ballistic_conductance_along": {"[100]": {"in_quanta_of_2e2_over_h": 5.48, "per_area_of_the_cross_section_per_fOhm_m2": 0.332, "the_bulk's_per_fOhm_m2": 0.131, "over_the_bulk's": 2.54, "quanta_with_the_chemical_potential_shifted_by_eV": {"-0.2": 7.59, "-0.1": 6.66, "+0.1": 6.62, "+0.2": 8.08}, "conductivity_over_the_bulk's_if_all_states_had_one_lifetime": 0.935}}, "density_of_states_at_the_chemical_potential_per_eV_and_atom_of_the_conductor": 0.516, "the_bulk's_density_of_states": 0.0739, "work_function_eV": 4.52, "excess_energy_eV_per_atom": 0.609, "excess_energy_per_nominal_surface_J_m2": 2.25}, "PBEsol+SOC": {"lengths_scaled_by": 0.9988, "ballistic_conductance_along": {"[100]": {"in_quanta_of_2e2_over_h": 5.26, "per_area_of_the_cross_section_per_fOhm_m2": 0.326, "the_bulk's_per_fOhm_m2": 0.131, "over_the_bulk's": 2.48, "quanta_with_the_chemical_potential_shifted_by_eV": {"-0.2": 7.06, "-0.1": 5.55, "+0.1": 5.73, "+0.2": 6.68}, "conductivity_over_the_bulk's_if_all_states_had_one_lifetime": 0.813}}, "density_of_states_at_the_chemical_potential_per_eV_and_atom_of_the_conductor": 0.552, "the_bulk's_density_of_states": 0.073}}, "agreement_on_the_conductance_per_area": {"[100]": {"range_across_methods_as_percent_of_their_mean": 5, "it_is": "above the bulk's in every method"}}, "inside_the_wire": {"about": "In r²SCAN. The shares of the conductance along [100] weigh each state by its projections on the atoms' spheres, which favour d orbitals.", "a_bond_joins_atoms_of_the_ideal_cut_within_A": 3.13, "percent_of_the_bulk's_bonds_lost": 21, "mean_change_in_a_bond's_length_percent": -1.1, "widest_distance_across_between_nuclei_A": 11.8, "percent_of_atoms_that_lost_a_bond": 57, "percent_of_the_conductance_on_those": 81}, "structure_in_r²SCAN": {"repeat_A": [[3.2138, 0.0, 0.0]], "currents'_directions": {"[100]": [1.0, 0.0, 0.0]}, "atoms_A": [["W", 0.0, 4.736, 10.089], ["Si", 1.607, 6.268, 11.413], ["Si", 1.607, 6.268, 8.766], ["W", 0.0, 7.813, 10.089], ["Si", 1.607, 3.072, 11.384], ["Si", 1.607, 3.072, 8.795], ["Si", 0.0, 4.651, 12.682], ["Si", 0.0, 4.651, 7.496], ["Si", 0.0, 7.862, 12.677], ["Si", 0.0, 7.862, 7.501], ["W", 1.607, 6.26, 6.154], ["W", 1.607, 6.26, 14.024], ["W", 0.0, 1.579, 10.089], ["Si", 1.607, 9.503, 11.374], ["Si", 1.607, 9.503, 8.804], ["W", 1.607, 3.093, 6.297], ["W", 1.607, 3.093, 13.881], ["Si", 0.0, 1.529, 12.625], ["Si", 0.0, 1.529, 7.554], ["Si", 0.0, 4.564, 15.185], ["Si", 0.0, 4.564, 4.993], ["W", 1.607, 9.408, 6.277], ["W", 1.607, 9.408, 13.901], ["W", 0.0, 10.929, 10.089], ["Si", 0.0, 7.933, 15.177], ["Si", 0.0, 7.933, 5.002], ["Si", 1.607, -0.248, 11.277], ["Si", 1.607, -0.248, 8.901], ["Si", 0.0, 10.952, 12.652], ["Si", 0.0, 10.952, 7.526]]}, "notes_on_the_results": {"doubts": ["In r²SCAN two starts ended in different states of the spins. "]}, "run_times": ["r²SCAN relaxation of a bulk crystal, in VASP, 2 runs (3 atoms): 59 to 133 s each on 16 vCPUs (AMD EPYC, Intel Xeon).", "r²SCAN bands of a bulk crystal, in VASP (3 atoms): 1,541 s on 32 vCPUs (Intel Xeon).", "PBEsol relaxation of a bulk crystal, in VASP, 2 runs (3 atoms): 16 to 63 s each on 16 vCPUs (AMD EPYC, Intel Xeon).", "PBEsol bands of a bulk crystal, in VASP (3 atoms): 377 s on 32 vCPUs (Intel Xeon).", "RPBE relaxation of a bulk crystal, in VASP, 2 runs (3 atoms): 25 to 100 s each on 16 vCPUs (AMD EPYC, Intel Xeon).", "RPBE bands of a bulk crystal, in VASP (3 atoms): 729 s on 32 vCPUs (AMD EPYC).", "PBEsol bands with spin–orbit coupling of a bulk crystal, in VASP (3 atoms): 2,118 s on 32 vCPUs (Intel Xeon).", "PBEsol relaxation of a wire, in VASP, 2 runs (30 atoms): 497 to 581 s each on 32 vCPUs (AMD EPYC).", "r²SCAN relaxation of a wire, in VASP (30 atoms): 812 s on 32 vCPUs (AMD EPYC).", "r²SCAN single point of a wire, in VASP, 4 runs (30 atoms): 811 to 2,506 s each on 32 vCPUs (AMD EPYC, Intel Xeon).", "r²SCAN bands of a wire, in VASP (30 atoms): 3,992 s on 32 vCPUs (Intel Xeon).", "r²SCAN single point of a bulk crystal, in VASP (3 atoms): 231 s on 16 vCPUs (AMD EPYC).", "PBEsol bands of a wire, in VASP (30 atoms): 1,353 s on 32 vCPUs (Intel Xeon).", "PBEsol single point of a bulk crystal, in VASP (3 atoms): 91 s on 16 vCPUs (Intel Xeon).", "RPBE bands of a wire, in VASP (30 atoms): 1,322 s on 32 vCPUs (AMD EPYC).", "RPBE single point of a bulk crystal, in VASP (3 atoms): 87 s on 16 vCPUs (Intel Xeon).", "PBEsol bands with spin–orbit coupling of a wire, in VASP (30 atoms): 5,823 s on 32 vCPUs (AMD EPYC)."]}